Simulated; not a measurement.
{"formula": "Hf3VS8", "space_group": "C2/m", "property": "Bader charges", "method": {"name": "r²SCAN+rVV10, with Bader's analysis of the density", "program": "our DFT code", "known_error": "In our tests on over 100 crystals, our DFT code's and VASP's mean charges of an element differed by 0.01 e in the median, and by about 0.3 e at most, in perchlorates, where our DFT code's match a calculation with all the electrons."}, "notes": ["Sites are numbered by element in the order of the structure's list, and are given only where an element's atoms differ by 0.05 e or more.", "A Bader charge is not an oxidation state: in a salt it's usually smaller, and in an alloy it also counts how the atoms share the space.", "Our own script averages the atoms' charges, and gives any maximum of the density on a bond between two like atoms of a non-metal or metalloid to those atoms.", "Electrons between the atoms, as in an electride, count as an atom's unless the density has a maximum there.", "The values leave out spin–orbit coupling.", "The remaining notes are on the crystal's structure and ground state.", "r²SCAN+rVV10 can give a metal moments that are too large, or that the real one lacks, and can choose the wrong order."], "caution": "The crystal's structure or ground state is in some doubt; see the notes after the results.", "structure": {"cell": {"a": 12.325, "b": 7.121, "c": 7.266, "beta": 124.7}, "sites": [["Hf", "2a", 0, 0, 0], ["Hf", "4e", 0.25, 0.25, 0], ["V", "2b", 0, 0.5, 0], ["S", "4i", 0.2491, 0, 0.2451], ["S", "4i", 0.26, 0, 0.7616], ["S", "8j", 0.0001, 0.2606, 0.7636]], "relaxed_in": "r²SCAN+rVV10", "starting_structure": "a calculated one from the Alexandria database"}, "values": {"mean_charges_e": {"Hf": 2.22, "V": 1.65, "S": -1.04}, "charges_of_unlike_sites_e": {"S1": -1.09, "S2": -1.02, "S3": -1.02}, "mean_basin_volumes_Å3": {"Hf": 11.9, "V": 9.2, "S": 27.1}}, "ground_state": {"method": "r²SCAN+rVV10", "program": "our DFT code", "energy_above_hull_meV_per_atom": 67, "magnetic_order": "ferromagnetic", "kind_of_order_is_decided_in_this_method": false}, "notes_on_the_results": {"notes": ["The remaining notes are on the crystal's structure and ground state.", "The crystal's structure is within 0.1 Å of space group R-3m.", "The magnetic order is undecided, since the lowest states are too close to rank with confidence.", "The ground state's bands, in r²SCAN+rVV10, touch or overlap only slightly, and that functional can close a real gap."]}, "run_times": {"this_property": ["Our DFT code, r²SCAN+rVV10 single point with Bader charges (12 atoms, 384 k-points, spin-polarised): 43 s on 16 vCPUs (AMD EPYC)."]}}